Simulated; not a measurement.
{"formula": "CaCoZnP", "space_group": "P4/nmm", "property": "magnetocrystalline anisotropy and orbital moments", "method": {"name": "r²SCAN with spin–orbit coupling, in the projected form, by second variation, summed by tetrahedra", "program": "dft", "known_error": "On 20 ferromagnetic metals in our tests, given their measured structures and orders, it had the measured easy direction for 16 and the anisotropy constant within a factor of two for 10, but another order can reverse its sign. r²SCAN has no unique form for spins that can tilt. On 60 random magnets with small cells, in the DFT code but with smearing, older PAW data and coarser k-meshes, the spin–orbit part in its multicollinear form, which we trust less, differed from the projected form's by a median of 21%, and had the other sign for 6. In the projected form, second variation came within 10% of self-consistent runs for 56 of the 58 of those that had both."}, "notes": ["The anisotropy is for 0 K, and includes the dipolar energy. We haven't tested the orbital moments against measurements.", "The remaining notes are on the crystal's structure and ground state.", "r²SCAN puts the magnetic metals Cr, Fe and Co too low in energy beside many of their compounds, so one that has been made can seem unstable, most of all where that element is among its competing phases.", "r²SCAN can give a metal moments that are too large, or that the real one lacks, and can choose the wrong order."], "caution": "The crystal's structure or ground state is in some doubt; see the notes after the results.", "structure": {"origin_choice": 2, "cell": {"a": 3.723, "c": 10.511}, "sites": [["Ca", "2c", 0.25, 0.25, 0.2403], ["Co", "2a", 0.75, 0.25, 0], ["Zn", "2b", 0.75, 0.25, 0.5], ["P", "2c", 0.25, 0.25, 0.8886]], "relaxed_in": "r²SCAN", "starting_structure": "a calculated one from the Alexandria database"}, "values": {"anisotropy_constant_MJ_per_m3": -0.21, "anisotropy_energy_meV_per_magnetic_atom": -0.097, "easy_plane_at_right_angles_to": "c", "direction_is_clear_of_the_k_point_error": true, "spin_magnetisation_T": 0.07, "orbital_moments_μB": {"spins along c": {"Co": 0.004}, "spins along a": {"Co": 0.003}}}, "ground_state": {"method": "r²SCAN", "program": "dft", "energy_above_hull_meV_per_atom": 140, "magnetic_order": "ferromagnetic", "kind_of_order_is_decided_in_this_method": false}, "notes_on_the_results": {"notes": ["Spin–orbit coupling is added to the collinear state by second variation. In r²SCAN the spin moments within atomic spheres are Co 0.50 μB.", "The spins lie in the plane at right angles to c. Along c they cost 0.097 meV per magnetic atom more, so K = −0.213 MJ/m³, to within about 0.016 from the k-points and how they are summed.", "In meV per magnetic atom, the energy along a less that along c is made of −0.086 from spin–orbit coupling in second variation with smearing, −0.008 from removing the smearing and −0.003 from the dipolar fields between the atoms (without a sample's shape). Half the change in each element's spin–orbit energy is Ca −0.002, Co −0.087, Zn +0.000, P +0.004. That splits what two elements cause together equally between them, and would add up to the first part if second order were exact.", "Orbital moments are means over a site's atoms, projected on orthogonalised (Löwdin) atomic orbitals, in second variation, and positive where parallel to the atom's spin.", "The anisotropy field 2|K|/M would be 7.4 T, but no field, magnetic hardness or energy product is given as a value where μ₀M is under 0.2 T.", "The dipolar part is summed over the spin density of the run without spin–orbit coupling. It leaves out each atom's field on itself, taking an atom to be all the points that lie nearest to it.", "In its projected form, r²SCAN sees the spin density only along the direction that is being tested, so a tilt of the spins away from that direction has no exchange field.", "The finest k-mesh has 2,304 points. The directions' energies are summed on it by tetrahedra, which have no smearing but converge more slowly with the k-mesh. The density, the spin and orbital moments and the elements' shares have a Gaussian smearing of 0.1 eV. The PAW data and the cutoff, of 561 eV, are the defaults of the DFT code.", "The remaining notes are on the crystal's structure and ground state.", "The magnetic order is undecided, since the lowest states are too close to rank with confidence."]}, "run_times": {"this_property": ["r²SCAN single point (8 atoms, 288 k-points, spin-polarised): 34 s on 4 vCPUs (Intel Xeon).", "NumPy and SciPy, dipolar sum over the spin density: 6 s on 4 vCPUs (Intel Xeon).", "r²SCAN single point with force-theorem magnetic anisotropy, continued from the converged state (8 atoms, 288 k-points, 2,304-point k-mesh for the non-self-consistent bands, spin-polarised): 4.3 min on 4 vCPUs (Intel Xeon).", "Together these used 20 vCPU-minutes."]}}